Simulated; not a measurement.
{"formula": "Ba2MgBiSb", "space_group": "Cmc2_1", "property": "doping limits", "method": {"name": "r²SCAN+rVV10 supercells of the charged native defects, at one k-point, corrected for their size, and set against HSE06's band edges", "program": "VASP 6.6.1, with our DFT code for the band edges and the permittivity, and pydefect 0.10.1 for the correction", "known_error": "Where two crystals' limits differed by 0.75 eV or more, the one with the lower value had reached the higher measured carrier density in 26 of 26 p-type pairs, mostly against three oxides, and 36 of 47 n-type ones, and in wide gaps the limits can be too hopeful by 0.7 eV or more."}, "notes": ["The limits are from vacancies of Ba, Mg, Bi and Sb; interstitial Ba, Mg, Bi and Sb; the antisites Sb on Ba, Sb on Mg, Bi on Ba, Bi on Mg, Ba on Sb, Ba on Bi, Mg on Sb and Mg on Bi. Net charges are in brackets, with any spin. With its electrons paired, each is taken at its usual charges, or, if it has none, at growing charges of both signs, up to one that is too great for it, and beyond 4 only as far as its ions' full charges lead. Unpaired electrons are tried where one of those states has a level for them. A listed state needn't be the defect's stable one anywhere in the gap, and at a high charge may include carriers that the host traps beside it. The supercell has 50 atoms, and its images lie 12.8 Å apart. There, at one mean-value k-point, away from Γ, VASP relaxed 197 defect structures with PBEsol, and then, with r²SCAN+rVV10, each defect's best at each charge that it held. A relaxation stops, often at its first step in the second functional, once it is predicted to gain under 4 meV more in the first or 8 meV in the second, and that gain is counted. One that runs out of steps may have up to 50 meV left. The size correction (after Kumagai and Oba) uses a static permittivity of 15.3 to 15.9 by axis.", "A limit is the Fermi level at which the first of these native defects costs nothing, and says nothing of whether a dopant dissolves or is shallow.", "The remaining notes are on the crystal's structure and ground state.", "The ground state's two gaps alone don't show whether spin–orbit coupling has inverted the bands.", "Without spin–orbit coupling, the gap in r²SCAN+rVV10 of a compound of Pb, Bi or Po can be far wider than the real one, as it is in PbTe and Bi₂Te₃.", "With spin–orbit coupling a gap in r²SCAN+rVV10 is usually too narrow, unless the bands are inverted, so it needn't be nearer the real one than the gap without."], "caution": "Some of these results are doubtful; see the notes after them.", "structure": {"cell": {"a": 4.957, "b": 18.597, "c": 8.423}, "sites": [["Ba", "4a", 0, 0.033, 0], ["Ba", "4a", 0, 0.2022, 0.3171], ["Mg", "4a", 0, 0.4085, 0.145], ["Bi", "4a", 0, 0.1693, 0.7258], ["Sb", "4a", 0, 0.44, 0.7946]], "relaxed_in": "r²SCAN+rVV10", "starting_structure": "a calculated one from the Open Quantum Materials Database"}, "values": {"host_band_gap_eV": 1.19, "p_type_limit_above_valence_band_eV": 0.08, "n_type_limit_below_conduction_band_eV": -0.33, "growth_for_these_limits": "the best for each doping"}, "ground_state": {"method": "r²SCAN+rVV10", "program": "our DFT code", "energy_above_hull_meV_per_atom": 5, "magnetic_order": "none"}, "notes_on_the_results": {"notes": ["Aligned by the mean electrostatic potential, HSE06's valence-band top lies 0.17 eV below r²SCAN+rVV10's, and its conduction-band bottom 0.10 eV above r²SCAN+rVV10's, whose gap is 0.92 eV with the supercell's settings. These values leave out spin–orbit coupling, which narrows the ground state's gap by 0.30 eV. The chemical potentials are bounded by the crystal's competing phases, calculated in our DFT code with r²SCAN+rVV10 at 0 K. Any lower form of its own formula is ignored. These energies put the crystal 5 meV per atom above its competing phases of other formulas, which is within the functional's error, so it is taken as level with them, which narrows the chemical potentials' range or fixes them.", "p-type limit: 0.08 eV, counted from the valence-band top into the gap. With the Fermi level there, interstitial Mg (2+) costs nothing. By HSE06's edges that is too near the edge to tell whether p-type doping is hindered. This is with chemical potentials, counted from the elements at 0 K, of −1.63 eV for Ba, −0.60 eV for Mg, −0.63 eV for Bi and −0.98 eV for Sb, in equilibrium with solid Ba₂MgBi₂ (structure by analogy), solid Ba₂MgSb₂ (structure by analogy), solid Ba₅Bi₄ (structure by analogy) and solid BaMg₂Sb₂ from the Materials Project. The limit depends on how stable solid Ba₂MgBi₂, solid Ba₂MgSb₂ and solid Ba₅Bi₄ really are, for which only a predicted structure was used.", "In that growth, with the Fermi level at the valence-band top, the formation energies, in the order in which the donors would pin it, are −0.15 eV for interstitial Mg (2+), 0.61 eV for interstitial Ba (2+), 1.07 eV for interstitial Bi (3+), 1.34 eV for the Sb vacancy (3+), 0.90 eV for interstitial Bi (2+, spin 1/2), 1.40 eV for interstitial Sb (3+), 1.01 eV for interstitial Sb (2+, spin 1/2), 1.56 eV for Sb on Mg (3+), 2.25 eV for Mg on Sb (4+, spin 1/2), 2.31 eV for Ba on Bi (4+, spin 1/2), 2.97 eV for Mg on Sb (5+), 1.88 eV for the Bi vacancy (3+), 1.27 eV for the Sb vacancy (2+, spin 1/2), 1.29 eV for Sb on Mg (2+, spin 1/2), 1.31 eV for the Bi vacancy (2+, spin 1/2), 3.36 eV for Ba on Bi (5+), 2.73 eV for Ba on Sb (4+, spin 1/2), 3.41 eV for Ba on Sb (5+), 2.21 eV for Ba on Bi (3+), 2.21 eV for Mg on Sb (3+), 2.42 eV for Mg on Bi (3+), 0.87 eV for interstitial Bi (+), 0.87 eV for interstitial Sb (+), 0.90 eV for Bi on Mg (+), 2.72 eV for Ba on Sb (3+), 2.56 eV for Mg on Bi (2+, spin 1/2), 1.30 eV for Bi on Ba (+), 2.63 eV for Mg on Sb (2+, spin 1/2), 2.67 eV for Ba on Bi (2+, spin 1/2), 1.34 eV for Sb on Mg (+), 1.59 eV for the Bi vacancy (+), 3.27 eV for Ba on Sb (2+, spin 1/2), 1.80 eV for Sb on Ba (+), 1.82 eV for the Sb vacancy (+), 2.93 eV for Mg on Bi (+, spin 1), 2.97 eV for Mg on Sb (+, spin 1), 3.55 eV for Ba on Bi (+, spin 1) and 4.13 eV for Ba on Sb (+). Where a defect costs more at a greater charge, by these energies it never takes that charge with the Fermi level in the gap. Interstitial Mg (2+) has 1 Sb at 2.95 Å, 3 Bi at 3.10 to 3.18 Å, 1 Mg at 3.47 Å and 1 Ba at 3.49 Å, and one Ba atom has moved 0.8 Å away from it.", "n-type limit: −0.33 eV, counted from the conduction-band bottom into the gap, and so inside the band. Only with the Fermi level there would the Mg vacancy (2−) cost nothing. This is with chemical potentials, counted from the elements at 0 K, of −1.03 eV for Ba, 0.00 eV for Mg, −1.53 eV for Bi and −1.88 eV for Sb, in equilibrium with elemental Mg, solid Ba₂MgBi₂ (structure by analogy), solid Ba₂MgSb₂ (structure by analogy) and solid BaMg₂Sb₂ from the Materials Project.", "In that growth, with the Fermi level at the conduction-band bottom, the formation energies, in the order in which the acceptors would pin it, are 0.66 eV for the Mg vacancy (2−), 1.28 eV for the Ba vacancy (2−), 2.87 eV for Mg on Bi (3−), 1.93 eV for Mg on Bi (2−, spin 1/2), 3.13 eV for interstitial Sb (3−), 3.28 eV for Mg on Sb (3−), 2.24 eV for the Bi vacancy (2−, spin 1/2), 3.38 eV for interstitial Bi (3−), 2.32 eV for interstitial Sb (2−, spin 1/2), 2.36 eV for Mg on Sb (2−, spin 1/2), 3.58 eV for Bi on Ba (3−), 3.78 eV for Sb on Ba (3−), 2.56 eV for interstitial Bi (2−, spin 1/2), 4.91 eV for Ba on Bi (3−), 1.65 eV for the Mg vacancy (−, spin 1/2), 1.67 eV for Mg on Bi (−, spin 1), 3.72 eV for Sb on Ba (2−, spin 1/2), 1.89 eV for the Bi vacancy (−), 1.94 eV for interstitial Sb (−), 1.97 eV for Mg on Sb (−, spin 1), 2.10 eV for interstitial Bi (−), 4.23 eV for Ba on Bi (2−, spin 1/2), 4.37 eV for Ba on Sb (2−, spin 1/2), 2.26 eV for the Sb vacancy (−), 3.42 eV for Bi on Ba (−), 3.43 eV for Ba on Bi (−), 3.69 eV for Sb on Ba (−) and 3.82 eV for Ba on Sb (−, spin 1). Where a defect costs more at a greater charge, by these energies it never takes that charge with the Fermi level in the gap. For a lower form of Sb on Ba (3−) there is only a rough estimate from PBEsol, by which it would pin the Fermi level later. Around the Mg vacancy (2−), its 2 nearest Bi (at first 2.95 Å away) move about 0.05 Å outwards, and its 2 nearest Sb (at first 3.01 to 3.09 Å away) move about 0.25 Å outwards.", "Sb on Ba (3+), Sb on Ba (2+), Bi on Ba (3+), Bi on Ba (2+), Bi on Mg (3+), Bi on Mg (2+), Mg on Bi (5+) and Mg on Bi (4+) are left out, since each doesn't hold that charge here, and takes electrons from the valence band or from distant atoms. The Sb vacancy (3−), the Sb vacancy (2−), the Bi vacancy (3−), Sb on Ba (5−), Sb on Ba (4−), Bi on Ba (5−), Bi on Ba (2−), Bi on Ba (4−) and Ba on Sb (3−) are left out, since each doesn't hold that charge here, and gives electrons to the conduction band or to distant atoms. Whether a defect holds a charge was tested only in PBEsol or r²SCAN, so a state that is left out might be held with the Fermi level between r²SCAN's band edge and HSE06's. Both limits lie beyond r²SCAN's own band edges, so such a state could pin the Fermi level sooner. A hole or an electron in a wide orbital that is made of a band's own states is taken to move with that band's edge from r²SCAN to HSE06. The formation energies above include that change, which is 0.35 eV for the Bi vacancy (3+), 0.10 eV for Ba on Bi (+, spin 1), 0.35 eV for Ba on Bi (5+), 0.35 eV for Mg on Sb (5+), 0.20 eV for the Bi vacancy (−), 0.20 eV for the Bi vacancy (2−, spin 1/2), 0.17 eV for the Mg vacancy (−, spin 1/2), 0.20 eV for interstitial Sb (3−), 0.20 eV for interstitial Bi (3−), 0.20 eV for Ba on Bi (−), 0.20 eV for Mg on Sb (3−) and 0.20 eV for Mg on Bi (3−).", "Another form of this crystal is 1 meV per atom lower, so this one may be unstable to a distortion that this supercell can't hold."]}, "run_times": {"this_property": ["Our DFT code, r²SCAN single point, 2 runs (10 atoms): 15 s (24 k-points) and 37 s (144 k-points) on 4 vCPUs (AMD EPYC).", "Our DFT code, r²SCAN single point with band energies, 2 runs (10 atoms, 24 k-points): 18 s (bands at 9 k-points) and 37 s (bands at 47 k-points) on 4 vCPUs (AMD EPYC).", "Our DFT code, HSE06 single point with band energies (10 atoms, 48 k-points, bands at 2 k-points): 1.8 min on 32 vCPUs (AMD EPYC).", "Our DFT code, r²SCAN single point with band energies (10 atoms, 48 k-points, bands at 4 k-points): 18 s on 4 vCPUs (AMD EPYC).", "Our DFT code, r²SCAN DFPT Γ-point phonons, permittivity and Born charges with their ground state (10 atoms, 60 k-points, 225-point k-mesh for the density and further k-points of its own for the field's response): 2.5 min on 16 vCPUs (AMD EPYC).", "pydefect, finite-size charge corrections, 270 runs: 1 to 4 s each on 4 vCPUs, summing to 9.0 min.", "Its runs, timed or not, include those on the perfect crystal, and any on an element, but not those behind its hull of competing phases."]}}